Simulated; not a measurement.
{"formula": "LaRu2", "space_group": "Fd-3m", "property": "relaxed structure and ground state", "method": {"name": "PBEsol", "program": "VASP 6.6.1", "in_general": "The crystal is relaxed with density functional theory in VASP, a plane-wave PAW code, using PBEsol, a GGA functional, with spin. DFT starts from a learned potential's guess (PET-MAD or PET-OMat) where that lies near the starting structure, and from the starting structure too where the guess goes far. A few collinear magnetic orders are tried wherever a moment survives, and the relaxation keeps the starting symmetry unless such an order lowers it. All this is at 0 K, for perfectly ordered crystals, without zero-point energy, spin–orbit coupling, a Hubbard U or long-range dispersion forces. VASP gives the energies, forces and stresses, and our own optimiser moves the atoms and the cell, with the stress corrected for the finite cutoff."}, "structure": {"origin_choice": 2, "cell": {"a": 7.601}, "sites": [["La", "8a", 0.125, 0.125, 0.125], ["Ru", "16d", 0.5, 0.5, 0.5]], "relaxed_in": "PBEsol", "starting_structure": "a measured one from the Crystallography Open Database", "before_relaxation": {"space_group": "Fd-3m", "origin_choice": 2, "cell": {"a": 7.71}, "sites": [["La", "8a", 0.125, 0.125, 0.125], ["Ru", "16d", 0.5, 0.5, 0.5]]}}, "values": {"volume_Å3_per_atom": 18.3, "density_g_per_cm3": 10.32, "formation_energy_eV_per_atom": -0.057, "band_gap_eV": 0.0, "magnetic_order": "none"}, "measured": ["Measured at an unlisted temperature: a = 7.710 Å (Dewees et al., Journal of the Less-Common Metals 86, L9, 1982; COD 1523459). The relaxed volume is 4.2% smaller."], "notes_on_the_results": {"notes": ["Relaxed LaRu₂: space group Fd-3m, 6 atoms in the primitive cell, 18.30 Å³ per atom, 10.32 g/cm³", "Neighbours: La has 12 Ru at 3.15 Å and 4 La at 3.29 Å. Ru has 6 Ru at 2.69 Å and 6 La at 3.15 Å [icosahedron].", "Formation energy: −0.057 eV per atom, from double hcp La (space group P6_3/mmc) and hcp Ru (space group P6_3/mmc).", "Magnetism: no moments. No lower state came from starting with parallel or opposed spins.", "Band gap (PBEsol): none, so it is a metal. The density of states at the Fermi level, averaged over about 0.1 eV, is 1.32 per eV per atom."]}, "run_times": {"this_calculation": ["VASP, PBEsol single point, 9 runs (6 atoms): from 30 s (4×4×4 k-mesh, spin-polarised, light settings) to 52 s (6×6×6 k-mesh, spin-polarised, light settings) on 16 vCPUs (AMD EPYC), summing to 6.4 min.", "The learned potential PET-OMat, finite-difference Hessian to precondition DFT's relaxation (6 atoms): 6 s on 4 vCPUs (AMD EPYC).", "VASP, PBEsol relaxation (6 atoms, 6×6×6 k-mesh, 3 steps): 1.8 min on 16 vCPUs (AMD EPYC).", "VASP, PBEsol single point with band energies (6 atoms, 432 k-points, bands at 45 k-points): 74 s on 16 vCPUs (Intel Xeon).", "Together these used 2.5 vCPU-hours."]}}